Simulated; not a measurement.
{"property": "how strain changes a point defect's energies", "host": "fcc Pt", "formula": "Pt", "defect": "Ag on a site of Pt", "symbol": "Ag_Pt", "method": "Plane-wave PAW DFT, in a supercell of 108 sites with 6×6×6 k-points, Methfessel–Paxton smearing of 0.2 eV and the defect's own symmetry, at 0 K and without vibrations, dispersion or spin–orbit coupling. It started on that site and was rattled and relaxed, and no other site was searched. PBEsol relaxed the atoms to 0.005 eV/Å without strain, and to 0.01 at each strain of the series. r²SCAN and RPBE each moved the atoms again, without strain. Each method has its own lattice and elastic constants, and its cutoff's middle is 390 eV in PBEsol, 570 eV in r²SCAN and 390 eV in RPBE. Each relaxed cell was searched for lower electronic states of that symmetry. A strained one starts from the unstrained structure and magnetic order, so another form may come lower under strain. Dipoles come from the stress less the perfect supercell's, averaged over the defect's own symmetry.", "known_error": "On about 4×4×4 k-points the main method (PBEsol, or RPBE in Fe, Co and Ni) missed 63 measured volumes of solutes and vacancies in elemental metals by just over 25% of their mean size on average, with every clear sign right, which narrowly fails a mark that was set beforehand. It was worst in iron and for both vacancies that were checked, whose contractions came out about twice the measured ones. No compound was checked. The series' departures from straight lines depend on the k-mesh, and are unsure.", "definitions": "Strain and stress are positive in tension. The conventional cell's a lies along x and its b in the plane of x and y, and tensors are listed as xx, yy, zz, yz, xz and xy. The elastic dipole is minus the formation energy's slope in the strain, with the atoms' chemical potentials fixed. The relaxation volume is that energy's slope in the pressure, where 1 Å³ is 6.24 meV/GPa. It's the crystal's change of volume at a fixed number of sites. An atom's listed neighbours are only its nearest, and may leave out bonds that are over about a tenth longer. Under biaxial strain the crystal is a film on the named plane with a free face, and under uniaxial stress a bar along the named direction with free sides, both by linear elasticity.", "notes": ["r²SCAN has no value for the defect, since the perfect supercell fell into another electronic state."], "host_crystal": {"space_group": "Fm-3m", "a_b_c_Å": {"PBEsol": [3.918, 3.918, 3.918], "r²SCAN": [3.94, 3.94, 3.94], "RPBE": [3.992, 3.992, 3.992]}, "volume_per_atom_Å3": {"PBEsol": 15.03, "r²SCAN": 15.29, "RPBE": 15.91}, "bulk_modulus_GPa": {"PBEsol": 288, "r²SCAN": 272, "RPBE": 231}, "elastic_constants_in_PBEsol_GPa": {"C11": 359, "C12": 253, "C44": 76}}, "structure_in_PBEsol": {"point_group_within_0.04_Å": "m-3m", "in_words": "One Ag has 12 Pt at 2.78 Å, and lies on a site of Pt, which in the perfect crystal has 12 neighbours at a mean 2.77 Å.", "nearest_atoms_Å": ["Ag 0.00 0.00 0.00", "Pt 1.97 1.97 0.00", "Pt 1.97 0.00 1.97", "Pt 1.97 0.00 -1.97", "Pt -1.97 1.97 0.00", "Pt -1.97 -1.97 0.00", "Pt 0.00 -1.97 -1.97", "Pt -1.97 0.00 1.97", "Pt 0.00 1.97 1.97", "Pt 0.00 -1.97 1.97", "Pt 1.97 -1.97 0.00", "Pt -1.97 0.00 -1.97", "Pt 0.00 1.97 -1.97"]}, "Bader_charges_and_volumes_in_PBEsol": "Ag +0.26 e and 13.2 Å³", "elastic_dipole_eV": {"PBEsol": [1.8, 1.8, 1.8, 0.0, 0.0, 0.0], "RPBE": [2.3, 2.3, 2.3, 0.0, 0.0, 0.0]}, "relaxation_volume_Å3": {"PBEsol": 1.0, "RPBE": 1.6}, "slopes_of_the_formation_energy": {"meV_per_%_of_biaxial_strain": {"(1 1 1)": {"PBEsol": -14, "RPBE": -17}}, "meV_per_%_of_strain_under_uniaxial_stress": {"[1 0 0]": {"PBEsol": -3, "RPBE": -4}}}, "agreement_of_the_methods": "Each of the defect's volumes and slopes has 2 methods. Of the 2 that aren't close to zero, they agree on every sign, and their range is a median 28% of the largest size.", "series_in_PBEsol": {"hydrostatic_pressure": {"volume_change_%": [-1.5, 0.0, 1.5], "pressure_GPa": [4.5, 0.0, -4.13], "defect": {"change_in_formation_energy_meV": [26, 0, -28], "mean_distance_from_Ag_to_its_12_nearest_Pt_Å": [2.764, 2.78, 2.795]}}, "biaxial_strain_on_(1 1 1)": {"strain_%": [-2.0, -1.0, 0.0, 1.0, 2.0], "stress_GPa": [-8.05, -3.65, 0.0, 3.17, 6.1], "volume_change_per_unit_strain": 0.78, "defect": {"change_in_formation_energy_meV": [36, 16, 0, -11, -17], "mean_distance_from_Ag_to_its_12_nearest_Pt_Å": [2.764, 2.772, 2.78, 2.788, 2.796]}}, "uniaxial_stress_along_[1 0 0]": {"strain_%": [-1.0, 0.0, 1.0], "stress_GPa": [-1.44, 0.0, 1.56], "volume_change_per_unit_strain": 0.17, "defect": {"change_in_formation_energy_meV": [3, 0, -3], "mean_distance_from_Ag_to_its_12_nearest_Pt_Å": [2.778, 2.78, 2.781]}}}, "run_times": ["PBEsol relaxation, in the DFT code (108 atoms): 73 s on 32 vCPUs (AMD EPYC 9755).", "PBEsol relaxation and search for lower states of the perfect supercell, in the DFT code (108 atoms): 134 s on 32 vCPUs (AMD EPYC).", "PBEsol relaxation and search for lower states, in the DFT code (108 atoms): 233 s on 32 vCPUs (AMD EPYC 9755).", "PBEsol relaxations and searches for lower states under strain of the perfect supercell, in the DFT code, 3 runs (108 atoms): 250 to 913 s each on 32 vCPUs (AMD EPYC).", "PBEsol relaxations and searches for lower states under strain, in the DFT code, 3 runs (108 atoms): 369 to 3,444 s each on 32 vCPUs (Intel Xeon).", "r²SCAN relaxation and search for lower states of the perfect supercell, in the DFT code (108 atoms): 487 s on 32 vCPUs (Intel Xeon).", "r²SCAN relaxation and search for lower states, in the DFT code (108 atoms): 2,903 s on 32 vCPUs (Intel Xeon).", "RPBE relaxation and search for lower states of the perfect supercell, in the DFT code (108 atoms): 155 s on 32 vCPUs (AMD EPYC).", "RPBE relaxation and search for lower states, in the DFT code (108 atoms): 450 s on 32 vCPUs (AMD EPYC)."]}